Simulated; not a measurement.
{"formula": "Li2MoO3", "space_group": "C2/m", "property": "refractive index and optical absorption", "method": {"name": "r²SCAN+U by independent particles, moved to HSE06's gap, without excitons, local fields, phonons or spin–orbit coupling", "program": "dft", "known_error": "We have no test on magnets, and in our tests on 54 other crystals with direct gaps over 1.2 eV, it missed the refractive index measured below the gap by 3% on average."}, "notes": ["In a magnet one shift for all transitions is crude, and those within an ion's own shell, which colour many such crystals, are missing.", "The onsets share the error of HSE06's gap. In our one test on a magnet of a 4d or 5d metal HSE06's gap was about 2 eV wider than the measured one, and in 44 magnetic insulators of 3d metals it missed by 0.7 eV on average.", "The remaining notes are on the crystal's structure and ground state.", "The gap in r²SCAN+U may be too narrow, but a U on Mo or W can also open a gap in a crystal that is really a metal.", "r²SCAN+U can choose the wrong magnetic order, or give one to a crystal that really has none."], "caution": "Some of these results are doubtful; see the notes after them.", "values": {"refractive_index_at_long_wavelengths": 2.21, "electronic_permittivity": 4.9, "refractive_index_at_589_nm": 2.35, "refractive_index_at_589_nm_by_polarisation": {"at 5° from c": 2.15, "nearly perpendicular to the bc plane": 2.43, "along b": 2.46}, "birefringence_at_long_wavelengths": 0.222, "birefringence_at_589_nm": 0.306, "abbe_number": null, "onset_of_direct_absorption_at_1_per_μm_eV": 1.97, "onset_above_band_gap_eV": 0.47, "onset_of_direct_absorption_at_10_per_μm_eV": 3.74, "direct_absorption_at_589_nm_per_μm": 2.8, "efficiency_of_an_ideal_solar_cell_0.5_μm_thick_by_direct_absorption_percent": 14.7}, "structure": {"cell": {"a": 5.159, "b": 8.881, "c": 5.217, "beta": 110.19}, "sites": [["Li", "2a", 0, 0, 0], ["Li", "2d", 0, 0.5, 0.5], ["Li", "4g", 0, 0.3437, 0], ["Mo", "4h", 0, 0.1751, 0.5], ["O", "4i", 0.2283, 0, 0.725], ["O", "8j", 0.2448, 0.3264, 0.744]], "relaxed_in": "r²SCAN+U (U = 2.7 eV on Mo)", "starting_structure": "a calculated one from the Materials Project"}, "ground_state": {"method": "r²SCAN+U", "program": "dft", "energy_above_hull_meV_per_atom": 11, "magnetic_order": "antiferromagnetic"}, "notes_on_the_results": {"notes": ["Every transition is moved up by 0.07 eV, which makes the least direct gap 1.50 eV, as in HSE06. That is also its band gap.", "The transition across r²SCAN+U's least direct gap is weak: its Kane energy 2|p|²/m is 0.03 eV, as a mean over polarisations. That is summed over the 2 transitions within about 0.03 eV of the lowest. The first transition at that point whose mean Kane energy is 1 eV or more lies 2.30 eV higher.", "Direct absorption that is under 1 per μm, but can still matter in a thick piece, begins at the least direct gap of 1.50 eV.", "Some polarisation reaches 1 per μm at 1.87 eV, and at 2.09 eV all of them do, a spread of 0.21 eV. The first polarisation lies along b and the last at 29° from c, 90° apart.", "Up to 8 eV, the mean ε₂, smoothed by 0.1 eV, has peaks of 0.51 at 2.2 eV, 5.5 at 4.0 eV and 4.1 at 6.0 eV.", "Light of 589 nm lies above the direct gap, so the index there is the real part of a complex one, which we haven't tested and which can change fast with the wavelength. The mean index doesn't rise from 656 nm to 486, where it is 2.34 and 2.29, so it has no Abbe number.", "Sunlight (AM1.5G) offers 29.1 mA/cm² above the band gap of 1.50 eV, of which a film 500 nm thick on a mirror, with no reflection at its front, absorbs 13.6. With only the radiative loss of a perfect absorber with that gap, a film's efficiency would be 14.7%.", "HSE06 can hold up moments and open a false gap in a compound of a 4d or 5d metal that is really a metal, as many ruthenates and molybdates are.", "The remaining notes are on the crystal's structure and ground state.", "The crystal's relaxation began in space group P-1 with 12 atoms in the primitive cell, and ended within 0.03 Å of the higher symmetry of space group C2/m.", "A U works against bonds between atoms of Mo or W, and favours moments in their place. In this crystal, atoms of Mo or W have moments, and their polyhedra share edges or faces. Not all such neighbours really bond. But if these do, their moments, their couplings and the gap may be false, and a form with shorter bonds may be more stable. An oxide may also seem much more stable than it is: of 36 with such moments, the U lowered the energy above the hull in 28, and by over 100 meV per atom in 11."]}, "run_times": {"this_property": ["HSE06 single point with band energies, 2 runs (24 atoms, 32 k-points, bands at 5 k-points, spin-polarised): 83 to 97 s each on 16 vCPUs (Intel Xeon).", "PBEsol+U single point, 2 runs (24 atoms, 18 k-points, spin-polarised): 8 to 12 s each on 4 vCPUs (Intel Xeon).", "PBEsol+U search for the lowest filling of the orbitals (24 atoms, 18 k-points, spin-polarised, light settings): 66 s on 4 vCPUs (Intel Xeon).", "r²SCAN+U single point with independent-particle optics (24 atoms, 192 k-points, 153 bands, k·p interpolation between the k-points, spin-polarised): 56 s on 16 vCPUs (AMD EPYC).", "r²SCAN+U single point with independent-particle optics (24 atoms, 192 k-points, 1 k-point for the optics, 49 empty bands, spin-polarised): 1.8 min on 16 vCPUs (Intel Xeon).", "Together these used 98 vCPU-minutes."]}}